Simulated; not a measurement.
{"formula": "YBiCl6", "space_group": "C2", "property": "refractive index and optical absorption", "method": {"name": "r²SCAN+rVV10 by independent particles, moved to HSE06's gap, without excitons, local fields, phonons or spin–orbit coupling", "program": "dft", "known_error": "In our tests on 54 crystals with direct gaps over 1.2 eV, it missed the refractive index measured below the gap by 3% on average, while Abbe numbers were about a quarter too high, and absorption near the edge was often only half the measured."}, "notes": ["Local fields would lower the index and the absorption most for light polarised perpendicular to its layers. In our tests on four layered semiconductors, that index less the one within the layers was 0.2 to 0.6 too high, so a large birefringence may be half the real one, and a small one many times too small or of the wrong sign. If p, d or f levels of Bi form a band edge, spin–orbit coupling mixes them, which can shrink the spread between polarisations.", "The onsets share the error of HSE06's gap. In our tests on 56 compounds of Tl, Pb or Bi, HSE06 without spin–orbit coupling missed the measured gap by 0.5 eV on average, and was usually too wide.", "Coordinates of k are in the reciprocal axes of the conventional cell.", "The remaining notes are on the crystal's structure and ground state.", "Without spin–orbit coupling, the gap in r²SCAN+rVV10 of a compound of Pb, Bi or Po can be far wider than the real one, as it is in PbTe and Bi₂Te₃.", "With spin–orbit coupling a gap in r²SCAN+rVV10 is usually too narrow, so it needn't be nearer the real one than the gap without."], "caution": "Some of these results are doubtful; see the notes after them.", "structure": {"cell": {"a": 6.915, "b": 11.945, "c": 6.324, "beta": 111.17}, "sites": [["Y", "2a", 0, 0, 0], ["Bi", "2a", 0, 0.3324, 0], ["Cl", "4c", 0.2269, 0.1621, 0.2563], ["Cl", "4c", 0.2368, 0.9932, 0.7523], ["Cl", "4c", 0.2479, 0.3441, 0.7502]], "relaxed_in": "r²SCAN+rVV10", "starting_structure": "a calculated one from the Open Quantum Materials Database"}, "values": {"refractive_index_at_long_wavelengths": 1.9, "electronic_permittivity": 3.63, "refractive_index_at_589_nm": 1.96, "refractive_index_at_589_nm_by_polarisation": {"perpendicular to the ab plane": 1.91, "along a": 1.98, "along b": 1.98}, "birefringence_at_long_wavelengths": 0.062, "birefringence_at_589_nm": 0.07, "abbe_number": 23, "onset_of_direct_absorption_at_1_per_μm_eV": 5.09, "onset_above_band_gap_eV": 0.03, "onset_of_direct_absorption_at_10_per_μm_eV": 5.13, "direct_absorption_at_589_nm_per_μm": 0, "efficiency_of_an_ideal_solar_cell_0.5_μm_thick_by_direct_absorption_percent": 0.0}, "ground_state": {"method": "r²SCAN+rVV10", "program": "dft", "energy_above_hull_meV_per_atom": 26, "magnetic_order": "none"}, "notes_on_the_results": {"notes": ["Every transition is moved up by 0.58 eV, which makes the least direct gap 5.09 eV, as in HSE06. The band gap in HSE06 is 5.06 eV, and without phonons nothing is absorbed between the two.", "The transition across r²SCAN+rVV10's least direct gap, at a point near k = (0.19, 0.03, 0.26), is allowed: its Kane energy 2|p|²/m is 1.27 eV, as a mean over polarisations.", "Some polarisation reaches 1 per μm at 5.09 eV, and at 5.22 eV all of them do, a spread of 0.13 eV. The first polarisation lies nearly perpendicular to the ab plane and the last along b, 90° apart.", "Up to 12 eV, the mean ε₂, smoothed by 0.1 eV, has peaks of 7.7 at 5.6 eV, 7.4 at 6.9 eV and 4.0 at 9.1 eV.", "Spin–orbit coupling, which is left out, narrows the least direct gap by 1.17 eV, and may move the onsets by as much.", "The remaining notes are on the crystal's structure and ground state.", "Another structure of this formula, one from our own calculations in space group Amm2, lies 23 meV per atom below the crystal."]}, "run_times": {"this_property": ["HSE06 single point with band energies (8 atoms, 3×3×3 k-mesh, bands at 9 k-points): 47 s on 16 vCPUs (Intel Xeon).", "r²SCAN+rVV10 single point with independent-particle optics (8 atoms, 80 k-points, 83 bands, k·p interpolation between the k-points): 67 s on 4 vCPUs (Intel Xeon).", "r²SCAN+rVV10 single point with independent-particle optics (8 atoms, 80 k-points, 1 k-point for the optics, 29 empty bands): 46 s on 4 vCPUs (Intel Xeon).", "Together these used 20 vCPU-minutes."]}}